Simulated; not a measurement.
{"material": "amorphous SiO₂/largely crystalline HfO₂ with an oxide layer of 50% Sn and 50% Zr", "family": "dipole layers between amorphous silica and largely crystalline hafnia", "design": {"dopant": "Zr", "codopant": "Sn", "share": 50}, "added_cations_1e14_per_cm2": {"Sn": 3.63, "Zr": 3.63}, "method": "Learned potentials made this structure. NEP89 quenched the two films, and PET-MAD relaxed them, and then, with every mass set to 25 u, melted the middle of the stack at 5000 K, held it at 3200 K for 4.5 ps, cooled it to 1400 K in 9 ps and then to 100 K, and relaxed it. r²SCAN at 500 eV (PAW, Γ point, dipole correction) then relaxed it for up to 12 steps, towards 0.12 eV/Å. Atoms tagged 0 stayed where the potentials put them, and those tagged 2 moved as one body. The undoped stacks' and crystalline oxides' values were calculated beforehand in the DFT code, with the same PAW files. A threshold shift is the vacuum step of a blank, which is the same stack with a layer of HfO₂, less this stack's.", "check_against_measurements": "This method missed its check: for six elements, differences between mean shifts were 0.32 V off, where 0.25 was allowed and predicting no change gives 0.44. That supports a large change's direction, and not its size. The other quantities are unchecked. No measured shift was compared for Sn. No measured shift was compared for Zr.", "limits": "There is no silicon channel, gate metal or fixed charge, and the layer was put at the interface by hand. The potentials have no explicit long-range electrostatics. PET-MAD's energies favour large dipoles more than r²SCAN's do, so it probably exaggerates differences between layers. The slab's free faces can set its gap. The melt's height is fixed by an assumed volume for each oxide, which the added thickness mostly repeats.", "note": "This is one small glass. Its step scatters from glass to glass by 0.6 to 1.2 V, depending on the layer, so only the mean of many is a prediction. A state's shares are as the DFT code divides it among the atoms, and another division would give other shares.", "zero_of_the_shifts": "The blank only adds HfO₂ to HfO₂, which should shift nothing, yet its vacuum step lies 0.26 ± 0.05 V from that of the stack with no layer, for an unknown cause. So the zero of these shifts is unsure by about that much, and those from the blank were mostly more negative than the measured ones. This layer's mean shift is negative from the blank and positive from the stack with no layer, so the calculation doesn't show which way it moves a threshold.", "threshold_shift_of_all_cells_V": {"mean": -0.092, "standard_error": 0.066, "cells": 121, "mean_from_the_stack_with_no_layer": 0.193}, "r2SCAN": {"vacuum_step_hafnia_less_silica_eV": -1.732, "slab_gap_eV": 3.258, "highest_filled_state_shares": {"O": 0.95, "Si": 0.0, "Hf": 0.05, "Sn": 0.0, "Zr": 0.0}, "lowest_empty_state_shares": {"O": 0.56, "Si": 0.02, "Hf": 0.1, "Sn": 0.29, "Zr": 0.03}, "threshold_shift_V": 0.072, "largest_force_left_eV_per_angstrom": 0.048, "dopants": {"Sn": {"effective_coordination_number": 5.16, "oxygen_bond_angstrom": 2.043, "share_of_its_oxygens_on_Si": 0.37, "share_of_its_oxygens_on_Hf": 0.63}, "Zr": {"effective_coordination_number": 5.08, "oxygen_bond_angstrom": 2.072, "share_of_its_oxygens_on_Si": 0.21, "share_of_its_oxygens_on_Hf": 0.79}}, "Si_O_Si_bridges": 43, "oxygens_on_one_Si": 10, "O_O_bonds": 0}, "structure_from_the_learned_potentials": {"cell_angstrom": [10.5, 10.5, 29.0], "elements": "O O O O O O Si O O O O Si O Si O O O O O O Si Si O O O Si O O Si Si O O Si O O O Si Si O O O Si O Si O Si O O O O O Si Si Si O O Si Si O Si O Si O Si O O O Si O O O Si O Hf Hf O O Hf O Hf Hf O O Hf O O Hf O O O O O Hf Hf Hf O O O O O O Hf O Hf O O O Hf O Hf O Hf Hf Hf O O Hf O O O O O O Hf O O O O O O O O Hf O O O Hf Hf O O Hf Hf O O O Sn Zr O Zr O O O Sn O O Zr O Sn O O O O O O O Sn Zr O", "tags": "011100101001001010101011100101000010110010110100011001110010010011011101122211221122222221111111222122221222111221111121211112221121122121222111111111111111111111111111", "positions_angstrom": [[5.513, 0.102, 5.42], [9.806, 0.613, 9.701], [0.418, 3.606, 13.106], [6.574, 7.225, 10.194], [1.048, 9.253, 6.184], [4.401, 6.578, 8.308], [4.361, 3.603, 9.574], [0.268, 1.223, 5.379], [7.693, 1.438, 11.019], [9.171, 1.807, 7.365], [7.974, 6.078, 5.251], [6.584, 3.917, 14.315], [6.774, 4.021, 6.229], [9.333, 6.546, 7.993], [9.368, 10.406, 12.164], [2.059, 8.61, 8.497], [0.293, 8.634, 13.461], [5.366, 3.629, 8.311], [9.174, 6.715, 9.568], [2.837, 3.448, 8.871], [5.203, 7.653, 9.293], [8.251, 4.642, 6.03], [4.515, 4.846, 10.673], [9.072, 7.434, 11.866], [9.325, 2.541, 16.32], [6.03, 10.327, 8.434], [4.247, 4.987, 6.266], [5.883, 10.413, 10.039], [10.263, 1.562, 8.518], [2.407, 8.639, 10.091], [8.074, 7.434, 7.438], [4.642, 2.486, 6.012], [9.298, 1.867, 5.745], [9.106, 3.44, 5.308], [1.299, 0.518, 13.016], [2.879, 0.58, 5.919], [8.674, 0.201, 10.75], [1.391, 4.708, 12.398], [4.71, 0.629, 7.894], [7.489, 8.835, 5.324], [3.84, 0.827, 12.574], [4.408, 0.924, 6.304], [0.796, 6.161, 12.851], [2.378, 0.795, 11.8], [7.22, 0.104, 7.381], [4.456, 4.928, 12.314], [5.75, 8.758, 8.197], [9.016, 5.047, 7.419], [2.831, 7.26, 6.363], [1.925, 2.139, 11.043], [2.401, 10.143, 10.683], [1.318, 0.357, 6.3], [1.547, 7.996, 7.09], [1.593, 3.278, 9.926], [2.952, 4.464, 12.775], [1.291, 4.623, 10.783], [7.268, 7.373, 6.004], [4.265, 6.544, 6.686], [8.206, 9.236, 10.206], [5.257, 3.793, 6.698], [1.049, 0.831, 7.836], [8.167, 7.642, 10.464], [5.643, 7.14, 6.044], [7.098, 10.354, 5.769], [4.661, 2.349, 10.512], [3.944, 8.091, 10.272], [0.276, 7.023, 7.373], [10.405, 10.24, 13.324], [4.782, 6.352, 12.97], [0.247, 2.974, 9.115], [8.124, 0.929, 5.107], [0.189, 7.522, 12.208], [9.243, 7.937, 16.78], [0.431, 1.912, 23.462], [0.432, 7.167, 23.46], [5.684, 3.065, 23.884], [3.88, 1.805, 15.93], [1.491, 5.772, 16.358], [9.185, 8.317, 23.885], [9.182, 9.752, 22.357], [0.264, 0.666, 19.687], [9.176, 9.949, 20.267], [2.176, 8.315, 23.887], [7.431, 7.168, 23.465], [7.431, 0.663, 21.876], [3.93, 0.663, 21.874], [2.181, 4.501, 22.364], [5.682, 8.316, 23.893], [9.182, 5.874, 23.834], [5.776, 4.922, 20.24], [5.582, 1.943, 19.469], [0.123, 5.004, 17.967], [5.944, 8.847, 17.321], [2.032, 2.019, 16.824], [7.269, 0.817, 19.644], [9.208, 4.548, 20.131], [7.435, 3.389, 22.069], [3.931, 5.914, 21.878], [0.434, 5.906, 21.881], [3.912, 7.404, 19.607], [0.433, 3.38, 22.071], [3.931, 7.165, 23.465], [5.678, 0.625, 23.831], [2.18, 9.75, 22.355], [10.336, 10.059, 17.985], [0.431, 8.63, 22.062], [2.184, 5.872, 23.835], [5.683, 4.505, 22.359], [1.51, 7.856, 16.373], [4.044, 0.548, 19.733], [5.723, 10.021, 20.297], [5.681, 9.753, 22.361], [9.185, 4.503, 22.363], [7.536, 5.76, 19.695], [9.125, 7.016, 20.033], [9.006, 1.913, 19.595], [5.146, 2.648, 17.507], [4.237, 8.957, 14.518], [2.179, 3.062, 23.892], [6.672, 5.392, 14.972], [3.932, 3.388, 22.074], [7.502, 9.841, 18.3], [2.138, 4.775, 20.286], [3.899, 5.453, 19.544], [2.125, 10.273, 20.048], [9.18, 0.622, 23.829], [3.932, 8.636, 22.076], [0.431, 0.656, 21.877], [0.705, 2.205, 18.426], [7.907, 4.829, 17.805], [7.43, 5.915, 21.881], [9.663, 0.097, 14.749], [9.064, 8.52, 18.755], [9.182, 3.064, 23.889], [5.68, 5.874, 23.833], [3.344, 1.963, 18.389], [7.432, 1.919, 23.458], [0.509, 5.971, 19.703], [7.43, 8.637, 22.074], [2.18, 0.62, 23.827], [3.93, 1.915, 23.46], [7.582, 1.481, 15.644], [2.404, 6.042, 18.096], [3.124, 5.877, 15.299], [8.069, 3.189, 14.112], [7.99, 6.328, 16.333], [2.802, 8.176, 18.209], [5.594, 3.879, 13.018], [4.708, 7.022, 14.895], [6.105, 2.894, 15.52], [6.17, 10.5, 15.981], [6.257, 0.896, 13.519], [9.42, 3.394, 18.268], [4.208, 9.811, 18.125], [6.639, 7.743, 15.745], [0.218, 9.346, 16.136], [4.372, 7.609, 16.944], [9.975, 3.73, 14.802], [1.639, 0.245, 16.141], [9.753, 5.604, 15.454], [4.639, 4.43, 17.905], [0.794, 7.843, 19.07], [7.177, 1.894, 17.571], [7.146, 7.305, 18.356], [1.299, 3.674, 15.852], [5.793, 1.186, 11.553], [4.591, 0.362, 14.575], [1.194, 7.917, 10.971]]}, "structure_after_r2SCAN": {"cell_angstrom": [10.5, 10.5, 29.0], "elements": "O O O O O O Si O O O O Si O Si O O O O O O Si Si O O O Si O O Si Si O O Si O O O Si Si O O O Si O Si O Si O O O O O Si Si Si O O Si Si O Si O Si O Si O O O Si O O O Si O Hf Hf O O Hf O Hf Hf O O Hf O O Hf O O O O O Hf Hf Hf O O O O O O Hf O Hf O O O Hf O Hf O Hf Hf Hf O O Hf O O O O O O Hf O O O O O O O O Hf O O O Hf Hf O O Hf Hf O O O Sn Zr O Zr O O O Sn O O Zr O Sn O O O O O O O Sn Zr O", "tags": "011100101001001010101011100101000010110010110100011001110010010011011101122211221122222221111111222122221222111221111121211112221121122121222111111111111111111111111111", "positions_angstrom": [[5.513, 0.102, 5.42], [9.867, 0.616, 9.725], [0.387, 3.666, 12.845], [6.561, 7.238, 10.193], [1.048, 9.253, 6.184], [4.401, 6.578, 8.308], [4.343, 3.59, 9.534], [0.268, 1.223, 5.379], [7.681, 1.497, 10.803], [9.171, 1.807, 7.365], [7.974, 6.078, 5.251], [6.637, 3.811, 14.104], [6.774, 4.021, 6.229], [9.333, 6.546, 7.993], [9.13, 10.352, 12.105], [2.059, 8.61, 8.497], [0.228, 8.708, 13.419], [5.366, 3.629, 8.311], [9.161, 6.685, 9.568], [2.837, 3.448, 8.871], [5.19, 7.662, 9.292], [8.251, 4.642, 6.03], [4.538, 4.848, 10.57], [9.059, 7.488, 11.831], [9.344, 2.47, 16.033], [6.03, 10.327, 8.434], [4.247, 4.987, 6.266], [5.876, 10.377, 10.046], [10.263, 1.562, 8.518], [2.409, 8.686, 10.073], [8.074, 7.434, 7.438], [4.642, 2.486, 6.012], [9.298, 1.867, 5.745], [9.106, 3.44, 5.308], [1.108, 0.587, 12.819], [2.879, 0.58, 5.919], [8.617, 0.201, 10.624], [1.408, 4.777, 12.251], [4.71, 0.629, 7.894], [7.489, 8.835, 5.324], [3.742, 0.844, 12.535], [4.408, 0.924, 6.304], [0.845, 6.228, 12.786], [2.313, 0.854, 11.716], [7.22, 0.104, 7.381], [4.474, 4.876, 12.196], [5.75, 8.758, 8.197], [9.016, 5.047, 7.419], [2.831, 7.26, 6.363], [1.889, 2.219, 10.994], [2.396, 10.209, 10.598], [1.318, 0.357, 6.3], [1.547, 7.996, 7.09], [1.562, 3.336, 9.865], [2.952, 4.464, 12.633], [1.306, 4.743, 10.637], [7.268, 7.373, 6.004], [4.265, 6.544, 6.686], [8.22, 9.227, 10.042], [5.257, 3.793, 6.698], [1.049, 0.831, 7.836], [8.154, 7.653, 10.417], [5.643, 7.14, 6.044], [7.098, 10.354, 5.769], [4.598, 2.33, 10.476], [3.932, 8.11, 10.272], [0.276, 7.023, 7.373], [10.252, 10.302, 13.188], [4.864, 6.293, 12.801], [0.219, 3.004, 9.07], [8.124, 0.929, 5.107], [0.175, 7.569, 12.16], [9.338, 7.825, 16.435], [0.522, 1.738, 23.098], [0.522, 6.993, 23.096], [5.774, 2.891, 23.519], [3.94, 1.751, 15.652], [1.553, 5.671, 16.056], [9.276, 8.143, 23.521], [9.273, 9.578, 21.992], [0.366, 0.515, 19.335], [9.283, 9.8, 19.911], [2.267, 8.141, 23.522], [7.522, 6.994, 23.101], [7.521, 0.489, 21.511], [4.021, 0.489, 21.509], [2.272, 4.327, 21.999], [5.772, 8.142, 23.528], [9.272, 5.7, 23.469], [5.853, 4.788, 19.885], [5.655, 1.79, 19.171], [0.191, 4.847, 17.636], [6.012, 8.748, 17.076], [2.089, 1.925, 16.483], [7.363, 0.67, 19.273], [9.29, 4.386, 19.787], [7.525, 3.215, 21.704], [4.022, 5.74, 21.514], [0.525, 5.732, 21.516], [3.937, 7.298, 19.337], [0.524, 3.206, 21.707], [4.021, 6.991, 23.1], [5.769, 0.451, 23.466], [2.271, 9.576, 21.991], [10.502, 9.898, 17.652], [0.522, 8.456, 21.698], [2.275, 5.699, 23.47], [5.774, 4.332, 21.995], [1.618, 7.761, 16.069], [4.122, 0.405, 19.381], [5.812, 9.832, 19.888], [5.772, 9.579, 21.997], [9.276, 4.329, 21.998], [7.618, 5.622, 19.355], [9.215, 6.854, 19.696], [9.109, 1.752, 19.277], [5.224, 2.532, 17.229], [4.211, 8.832, 14.343], [2.27, 2.888, 23.527], [6.734, 5.294, 14.735], [4.022, 3.214, 21.71], [7.65, 9.697, 17.93], [2.226, 4.594, 19.928], [3.968, 5.34, 19.213], [2.219, 10.066, 19.682], [9.271, 0.448, 23.465], [4.023, 8.462, 21.712], [0.521, 0.482, 21.513], [0.777, 2.069, 18.088], [7.987, 4.705, 17.481], [7.521, 5.741, 21.517], [9.515, 0.142, 14.616], [9.199, 8.368, 18.427], [9.272, 2.89, 23.524], [5.77, 5.7, 23.469], [3.399, 1.827, 18.08], [7.522, 1.745, 23.094], [0.6, 5.804, 19.363], [7.521, 8.463, 21.71], [2.271, 0.446, 23.463], [4.021, 1.741, 23.095], [7.654, 1.308, 15.356], [2.444, 5.925, 17.802], [3.203, 5.729, 15.065], [8.103, 3.088, 13.812], [8.04, 6.248, 16.048], [2.851, 8.073, 17.94], [5.591, 3.774, 12.844], [4.766, 6.933, 14.715], [6.204, 2.793, 15.308], [6.186, 10.401, 15.746], [6.269, 0.808, 13.36], [9.478, 3.249, 17.957], [4.234, 9.707, 17.741], [6.708, 7.681, 15.466], [0.317, 9.21, 15.784], [4.486, 7.42, 16.756], [9.975, 3.658, 14.541], [1.684, 0.188, 15.707], [9.765, 5.529, 15.156], [4.692, 4.307, 17.581], [0.845, 7.691, 18.745], [7.274, 1.746, 17.314], [7.243, 7.162, 18.028], [1.339, 3.571, 15.526], [5.815, 1.242, 11.466], [4.563, 0.233, 14.401], [1.174, 8.01, 10.954]]}, "run_times": ["melt and quench of 2 cells with the learned potential PET-MAD, 64 runs (168 atoms): 2,034 to 7,077 s each on 4 vCPUs (AMD EPYC, Intel Xeon).", "r²SCAN relaxation, 127 runs (168 atoms): 129 to 1,223 s each on 16 vCPUs (AMD EPYC, Intel Xeon).", "HSE06 single point, 4 runs (168 atoms): 592 to 696 s each on 16 vCPUs (AMD EPYC, Intel Xeon)."]}